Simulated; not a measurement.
{"formula": "SmZn5", "space_group": "P6/mmm", "property": "electron–phonon coupling and superconductivity", "method": {"name": "Harmonic phonons and their coupling to the electrons by linear response in r²SCAN, without spin–orbit coupling, and then the isotropic Eliashberg equations, with an assumed μ* of 0.13, the conventional value (arXiv:cond-mat/9604124), which we take at the phonons' root mean square energy", "program": "our DFT code", "known_error": "In our tests on 39 superconductors it gave 0.3 to 5.5 times the measured transition temperature, and typically 1.3 times, on 20 its λ was typically 1.5 times the value inferred from experiment, and a few metals that hardly superconduct, or don't, got transitions of up to 12 K, but no crystal in those tests has 4f moments."}, "notes": ["The mesh of phonons stands for a supercell 12 Å wide. The electrons' smearing of 0.4 eV, with which the phonons were calculated, can hide a weak charge-density wave. For the sums over the Fermi surface, the phonons and their coupling were interpolated onto a much denser mesh.", "The 4f moments of Sm, which would break the pairs and could remove any transition, are left out.", "Our own script gets the gap at 0 K, which is Δ and not 2Δ, from the isotropic transition by Mitrović's fit, the coherence length from that gap, and the penetration depth from λ and the plasma energy, as means over directions for a crystal without defects.", "The remaining notes are on the crystal's structure and ground state.", "Sm is calculated as trivalent, with its 4f electrons held in the core, so their moment and levels are left out. Its PAW file is pslibrary's, regenerated with an added f projector that was set by agreement with VASP."], "caution": "Some of these results are doubtful; see the notes after them.", "values": {"electron_phonon_coupling_lambda": 0.46, "lambda_by_the_element_that_moves": {"Sm": 0.13, "Zn": 0.34}, "three_lowest_branches_share_of_lambda_percent": 42, "most_strongly_coupled_share_of_the_zone_that_gives_half_of_lambda_percent": 35, "superconducting_temperature_without_4f_moments_K": 0.55, "superconducting_temperature_at_other_mu_star_without_4f_moments_K": {"0.10": 1.0, "0.16": 0.25}, "superconducting_temperature_anisotropic_without_4f_moments_K": 0.63, "superconducting_temperature_by_mcmillans_formula_without_4f_moments_K": 0.63, "superconducting_temperature_by_allen_and_dynes_formula_without_4f_moments_K": 0.64, "superconducting_gap_without_4f_moments_meV": 0.084, "london_penetration_depth_without_4f_moments_nm": 49, "coherence_length_without_4f_moments_nm": 1200, "sommerfeld_coefficient_with_phonon_enhancement_mJ_per_K2_per_mol_of_formula_units": 6.3, "states_of_both_spins_at_fermi_level_per_eV_per_atom": 0.3, "plasma_energy_eV": 4.8, "root_mean_square_fermi_speed_1e6_m_per_s": 0.71, "coupling_weighted_logarithmic_mean_phonon_energy_meV": 11, "coupling_weighted_root_mean_square_phonon_energy_meV": 13, "lambda_times_mean_square_phonon_energy_meV2": 83, "phonon_energy_below_which_half_of_lambda_lies_meV": 11, "highest_phonon_energy_meV": 32}, "structure": {"cell": {"a": 5.318, "c": 4.144}, "sites": [["Sm", "1a", 0, 0, 0], ["Zn", "2c", "1/3", "2/3", 0], ["Zn", "3g", 0.5, 0, 0.5]], "relaxed_in": "r²SCAN", "starting_structure": "a measured one from the Crystallography Open Database"}, "ground_state": {"method": "r²SCAN", "program": "our DFT code", "energy_above_hull_meV_per_atom": 0, "magnetic_order_without_4f_moments": "none"}, "notes_on_the_results": {"notes": ["The anisotropic transition temperature is from equations that let the gap vary over the Fermi surface, and follow the density of states away from the Fermi level. At a quarter of that temperature, the middle 90% of the states at the Fermi level have gaps of 0.064 to 0.125 meV, a spread of 68% of their mean. With a transition under 1 K, that spread is unsure, and isn't among the values.", "With an eighth of the points on the mesh for the Fermi surface, λ comes out within 1%, and the transition within 0.1 K. The full mesh's density of states is within 3% of the converged one. The phonons' own mesh wasn't refined. The phonons were calculated directly at none of the wavevectors that would double the primitive cell, so an instability there could be missed.", "The remaining notes are on the crystal's structure and ground state.", "Learned potentials relaxed some other structures of this formula and put them higher, and DFT didn't calculate them, so one may still be lower."]}, "run_times": {"this_property": ["Our DFT code, r²SCAN single point, 2 runs (6 atoms): 6 s (150 k-points) and 17 s (1,200 k-points) on 4 vCPUs (AMD EPYC).", "Our DFT code, r²SCAN relaxation (6 atoms, 441 k-points, 4 steps): 11 s on 4 vCPUs (AMD EPYC).", "Our DFT code, r²SCAN DFPT electron–phonon coupling with its ground state, Boltzmann resistivity and Eliashberg equations (6 atoms, 9×9×9 k-mesh, 3×3×3 q-mesh, 20×20×20 fine k- and q-mesh): 16 min on 60 vCPUs (AMD EPYC).", "Together these used 16 vCPU-hours."]}}